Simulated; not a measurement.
{"material": "amorphous SiO₂/largely crystalline HfO₂ with an oxide layer of 75% Ba and 25% Rb", "family": "dipole layers between amorphous silica and largely crystalline hafnia", "design": {"dopant": "Ba", "codopant": "Rb", "share": 25}, "added_cations_1e14_per_cm2": {"Ba": 5.44, "Rb": 1.81}, "method": "Learned potentials made this structure. NEP89 quenched the two films, and PET-MAD relaxed them, and then, with every mass set to 25 u, melted the middle of the stack at 5000 K, held it at 3200 K for 4.5 ps, cooled it to 1400 K in 9 ps and then to 100 K, and relaxed it. r²SCAN at 500 eV (PAW, Γ point, dipole correction) then relaxed it for up to 12 steps, towards 0.12 eV/Å. Atoms tagged 0 stayed where the potentials put them, and those tagged 2 moved as one body. The undoped stacks' and crystalline oxides' values were calculated beforehand in the DFT code, with the same PAW files. A threshold shift is the vacuum step of a blank, which is the same stack with a layer of HfO₂, less this stack's.", "check_against_measurements": "This method missed its check: for six elements, differences between mean shifts were 0.32 V off, where 0.25 was allowed and predicting no change gives 0.44. That supports a large change's direction, and not its size. The other quantities are unchecked. No measured shift was compared for Ba. No measured shift was compared for Rb.", "limits": "There is no silicon channel, gate metal or fixed charge, and the layer was put at the interface by hand. The potentials have no explicit long-range electrostatics. PET-MAD's energies favour large dipoles more than r²SCAN's do, so it probably exaggerates differences between layers. The slab's free faces can set its gap. The melt's height is fixed by an assumed volume for each oxide, which the added thickness mostly repeats.", "note": "This is one small glass. Its step scatters from glass to glass by 0.6 to 1.2 V, depending on the layer, so only the mean of many is a prediction. A state's shares are as the DFT code divides it among the atoms, and another division would give other shares.", "zero_of_the_shifts": "The blank only adds HfO₂ to HfO₂, which should shift nothing, yet its vacuum step lies 0.26 ± 0.05 V from that of the stack with no layer, for an unknown cause. So the zero of these shifts is unsure by about that much, and those from the blank were mostly more negative than the measured ones.", "threshold_shift_of_all_cells_V": {"mean": -1.419, "standard_error": 0.091, "cells": 123, "mean_from_the_stack_with_no_layer": -1.155}, "r2SCAN": {"vacuum_step_hafnia_less_silica_eV": 0.352, "slab_gap_eV": 3.371, "highest_filled_state_shares": {"Si": 0.0, "O": 0.94, "Hf": 0.04, "Ba": 0.02, "Rb": 0.0}, "lowest_empty_state_shares": {"Si": 0.17, "O": 0.65, "Hf": 0.0, "Ba": 0.14, "Rb": 0.04}, "threshold_shift_V": -2.444, "largest_force_left_eV_per_angstrom": 0.101, "dopants": {"Ba": {"effective_coordination_number": 4.25, "oxygen_bond_angstrom": 2.612, "share_of_its_oxygens_on_Si": 0.52, "share_of_its_oxygens_on_Hf": 0.48}, "Rb": {"effective_coordination_number": 4.04, "oxygen_bond_angstrom": 2.836, "share_of_its_oxygens_on_Si": 0.67, "share_of_its_oxygens_on_Hf": 0.33}}, "Si_O_Si_bridges": 45, "oxygens_on_one_Si": 7, "O_O_bonds": 0}, "structure_from_the_learned_potentials": {"cell_angstrom": [10.5, 10.5, 30.0], "elements": "Si O Si Si Si O O O O Si O O Si O O O O O Si O O Si O O Si Si O Si O Si O O O O Si O O Si O Si O O O Si Si O Si Si Si O Si O O O Si O O O O O O O O Si O O O O O Si O O O Hf Hf Hf Hf Hf Hf O Hf O Hf O O O O O Hf Hf O O O O Hf O O O Hf O O O O O Hf O O O O Hf Hf Hf Hf O O O O O O O O Hf O Hf O O O Hf O O O O Hf O O O O Hf O Hf O O Hf O Ba Ba O O O Ba Ba Ba Rb O O O O Rb Ba", "tags": "111101100011101111100011001001100010010001111001001111000110010000110111121221211111212122211222211112121211212212112211112112211122112222221222111111111111111", "positions_angstrom": [[9.255, 9.108, 13.127], [1.597, 6.79, 10.817], [6.356, 7.706, 13.127], [2.463, 7.587, 9.668], [8.864, 7.868, 6.524], [9.889, 2.371, 12.153], [9.609, 7.5, 10.199], [5.533, 2.681, 6.861], [7.373, 4.471, 6.221], [2.384, 2.802, 9.077], [7.312, 1.65, 12.178], [9.507, 3.718, 10.274], [4.653, 7.553, 15.629], [10.433, 10.126, 8.752], [5.106, 10.321, 10.712], [8.747, 1.182, 9.966], [7.711, 8.585, 12.967], [3.251, 1.608, 9.832], [8.146, 7.309, 9.549], [9.747, 3.645, 5.572], [7.304, 3.575, 8.665], [9.928, 2.061, 5.952], [5.032, 8.213, 12.317], [9.665, 9.536, 14.588], [4.35, 5.27, 8.981], [6.373, 3.944, 7.372], [3.032, 8.857, 10.507], [0.784, 9.171, 7.74], [3.167, 4.187, 8.862], [0.046, 6.859, 11.389], [10.268, 5.357, 11.861], [6.188, 0.344, 5.842], [8.029, 0.079, 7.688], [1.421, 7.861, 8.425], [0.232, 3.714, 11.44], [2.064, 2.247, 7.613], [4.922, 0.519, 8.195], [6.652, 5.708, 11.018], [10.311, 8.581, 6.603], [8.949, 4.845, 6.354], [3.718, 6.763, 9.06], [3.43, 10.209, 12.78], [1.58, 8.174, 17.515], [8.627, 4.295, 9.174], [4.794, 1.05, 9.728], [1.906, 10.106, 7.057], [2.13, 1.106, 6.48], [8.78, 1.32, 11.592], [5.07, 1.144, 6.695], [5.334, 5.141, 7.712], [6.224, 2.824, 11.693], [9.377, 10.369, 12.07], [5.687, 2.285, 10.221], [7.895, 5.668, 9.719], [7.746, 10.481, 6.082], [3.649, 1.097, 5.896], [9.071, 6.394, 5.849], [5.165, 5.282, 10.392], [6.071, 7.654, 14.707], [9.815, 1.931, 7.581], [0.899, 1.515, 5.482], [5.072, 3.052, 12.758], [9.45, 4.824, 7.911], [9.256, 0.728, 8.52], [8.181, 7.773, 8.009], [7.981, 8.925, 5.642], [6.513, 6.167, 12.604], [7.115, 4.148, 11.404], [8.751, 1.072, 5.365], [4.149, 9.386, 11.642], [6.838, 7.456, 10.479], [1.18, 3.002, 10.09], [1.844, 6.205, 21.023], [7.049, 9.057, 24.206], [5.279, 7.12, 19.017], [8.799, 6.473, 23.107], [5.297, 1.222, 23.105], [3.518, 4.715, 20.542], [5.297, 6.471, 23.108], [9.048, 9.051, 20.143], [7.079, 4.689, 20.533], [5.296, 2.733, 17.009], [8.883, 2.292, 18.931], [5.217, 6.829, 17.015], [1.796, 10.352, 24.576], [8.842, 3.687, 20.671], [0.052, 5.065, 22.628], [7.094, 5.95, 18.887], [0.048, 9.06, 24.207], [1.797, 6.472, 23.112], [0.044, 10.314, 22.623], [1.81, 1.016, 20.95], [1.744, 3.71, 20.664], [3.546, 10.309, 22.621], [0.048, 3.808, 24.209], [7.049, 2.334, 22.817], [1.795, 2.658, 24.632], [3.424, 5.987, 18.903], [8.645, 7.342, 19.12], [4.215, 9.072, 15.856], [8.726, 6.207, 20.997], [8.799, 7.909, 24.634], [1.527, 3.638, 12.444], [5.297, 10.35, 24.577], [7.176, 10.186, 20.458], [0.049, 7.59, 22.817], [0.031, 3.556, 18.827], [5.308, 3.57, 20.666], [8.796, 10.351, 24.581], [3.42, 10.209, 20.468], [8.799, 1.222, 23.106], [3.548, 9.058, 24.205], [0.053, 10.313, 20.538], [1.798, 7.912, 24.635], [5.303, 0.602, 20.879], [0.075, 0.89, 18.868], [7.05, 10.308, 22.621], [3.547, 7.584, 22.819], [6.692, 8.504, 19.465], [8.785, 0.981, 20.944], [3.89, 8.501, 19.528], [5.295, 2.239, 18.926], [0.047, 2.342, 22.814], [1.728, 2.319, 18.991], [3.541, 3.384, 18.967], [7.049, 7.584, 22.818], [8.795, 5.1, 24.578], [1.934, 7.423, 19.224], [7.057, 0.802, 18.851], [7.076, 3.364, 18.928], [5.298, 2.658, 24.631], [3.544, 5.057, 22.625], [0.035, 4.865, 20.483], [5.282, 6.17, 20.89], [7.045, 5.058, 22.623], [3.547, 2.335, 22.817], [5.296, 5.099, 24.581], [3.546, 3.806, 24.208], [8.799, 2.659, 24.634], [1.795, 1.224, 23.103], [3.498, 0.836, 18.86], [5.298, 7.909, 24.632], [7.048, 3.806, 24.206], [1.798, 5.101, 24.588], [3.309, 4.393, 16.662], [3.511, 5.134, 12.69], [0.041, 6.418, 19.102], [3.651, 6.473, 14.924], [1.586, 9.029, 20.411], [2.118, 10.309, 16.459], [1.56, 0.933, 11.903], [7.23, 4.315, 16.586], [0.207, 7.028, 15.552], [10.324, 7.928, 12.606], [8.718, 7.85, 17.278], [8.618, 2.234, 17.015], [1.921, 2.342, 17.068], [5.22, 0.924, 14.499], [7.975, 10.055, 16.54]]}, "structure_after_r2SCAN": {"cell_angstrom": [10.5, 10.5, 30.0], "elements": "Si O Si Si Si O O O O Si O O Si O O O O O Si O O Si O O Si Si O Si O Si O O O O Si O O Si O Si O O O Si Si O Si Si Si O Si O O O Si O O O O O O O O Si O O O O O Si O O O Hf Hf Hf Hf Hf Hf O Hf O Hf O O O O O Hf Hf O O O O Hf O O O Hf O O O O O Hf O O O O Hf Hf Hf Hf O O O O O O O O Hf O Hf O O O Hf O O O O Hf O O O O Hf O Hf O O Hf O Ba Ba O O O Ba Ba Ba Rb O O O O Rb Ba", "tags": "111101100011101111100011001001100010010001111001001111000110010000110111121221211111212122211222211112121211212212112211112112211122112222221222111111111111111", "positions_angstrom": [[9.284, 9.014, 13.174], [1.55, 6.707, 10.759], [6.372, 7.64, 13.115], [2.439, 7.55, 9.668], [8.864, 7.868, 6.524], [9.878, 2.347, 12.146], [9.587, 7.536, 10.178], [5.533, 2.681, 6.861], [7.373, 4.471, 6.221], [2.384, 2.802, 9.077], [7.324, 1.568, 12.188], [9.526, 3.558, 10.19], [4.599, 7.242, 15.551], [10.433, 10.126, 8.752], [5.019, 10.289, 10.748], [8.743, 1.076, 9.995], [7.706, 8.565, 12.983], [3.242, 1.608, 9.841], [8.131, 7.289, 9.541], [9.747, 3.645, 5.572], [7.304, 3.575, 8.665], [9.928, 2.061, 5.952], [5.062, 8.144, 12.284], [9.698, 9.264, 14.671], [4.35, 5.27, 8.981], [6.373, 3.944, 7.372], [3.0, 8.782, 10.539], [0.784, 9.171, 7.74], [3.167, 4.187, 8.862], [0.006, 6.822, 11.336], [10.143, 5.317, 11.719], [6.188, 0.344, 5.842], [8.029, 0.079, 7.688], [1.421, 7.861, 8.425], [0.18, 3.702, 11.426], [2.064, 2.247, 7.613], [4.922, 0.519, 8.195], [6.674, 5.634, 10.999], [10.311, 8.581, 6.603], [8.949, 4.845, 6.354], [3.718, 6.763, 9.06], [3.381, 10.039, 12.858], [1.462, 7.276, 17.159], [8.644, 4.258, 9.17], [4.765, 1.005, 9.738], [1.906, 10.106, 7.057], [2.13, 1.106, 6.48], [8.806, 1.24, 11.622], [5.07, 1.144, 6.695], [5.334, 5.141, 7.712], [6.218, 2.712, 11.682], [9.439, 10.341, 12.198], [5.732, 2.198, 10.184], [7.979, 5.628, 9.792], [7.746, 10.481, 6.082], [3.649, 1.097, 5.896], [9.071, 6.394, 5.849], [5.19, 5.223, 10.364], [6.06, 7.522, 14.683], [9.815, 1.931, 7.581], [0.899, 1.515, 5.482], [4.996, 2.871, 12.689], [9.45, 4.824, 7.911], [9.256, 0.728, 8.52], [8.181, 7.773, 8.009], [7.981, 8.925, 5.642], [6.615, 6.132, 12.557], [7.087, 4.061, 11.415], [8.751, 1.072, 5.365], [4.104, 9.301, 11.671], [6.783, 7.396, 10.391], [1.259, 3.057, 10.17], [1.54, 5.518, 20.795], [6.716, 8.335, 24.002], [4.977, 6.476, 18.874], [8.466, 5.751, 22.903], [4.964, 0.5, 22.901], [3.186, 4.039, 20.334], [4.964, 5.749, 22.904], [8.734, 8.435, 19.86], [6.746, 4.005, 20.344], [4.978, 2.226, 16.805], [8.553, 1.641, 18.728], [5.078, 6.371, 16.855], [1.463, 9.63, 24.372], [8.526, 3.01, 20.456], [-0.281, 4.343, 22.424], [6.769, 5.276, 18.714], [-0.285, 8.338, 24.003], [1.464, 5.75, 22.908], [-0.289, 9.592, 22.419], [1.476, 0.338, 20.752], [1.406, 3.022, 20.417], [3.213, 9.587, 22.417], [-0.285, 3.086, 24.005], [6.716, 1.613, 22.613], [1.462, 1.936, 24.428], [3.168, 5.32, 18.688], [8.324, 6.675, 18.954], [4.149, 8.737, 15.869], [8.404, 5.522, 20.791], [8.466, 7.187, 24.43], [1.399, 3.731, 12.539], [4.964, 9.628, 24.373], [6.84, 9.543, 20.254], [-0.284, 6.868, 22.613], [-0.314, 2.929, 18.575], [4.96, 2.876, 20.441], [8.463, 9.629, 24.377], [3.083, 9.565, 20.246], [8.466, 0.5, 22.902], [3.215, 8.336, 24.001], [-0.272, 9.684, 20.323], [1.464, 7.19, 24.431], [4.962, -0.068, 20.672], [-0.249, 0.255, 18.632], [6.717, 9.586, 22.417], [3.214, 6.862, 22.615], [6.394, 7.825, 19.334], [8.446, 0.321, 20.727], [3.576, 7.83, 19.384], [4.954, 1.615, 18.693], [-0.286, 1.62, 22.61], [1.398, 1.691, 18.704], [3.2, 2.752, 18.718], [6.716, 6.862, 22.614], [8.462, 4.378, 24.374], [1.632, 6.729, 18.974], [6.695, 0.14, 18.629], [6.748, 2.7, 18.74], [4.965, 1.936, 24.427], [3.211, 4.335, 22.421], [-0.287, 4.195, 20.271], [4.964, 5.47, 20.71], [6.712, 4.336, 22.419], [3.214, 1.613, 22.614], [4.963, 4.377, 24.377], [3.213, 3.084, 24.004], [8.466, 1.937, 24.43], [1.462, 0.502, 22.899], [3.149, 0.193, 18.628], [4.965, 7.187, 24.428], [6.715, 3.084, 24.002], [1.464, 4.379, 24.384], [3.007, 3.875, 16.45], [3.504, 5.097, 12.568], [-0.268, 5.77, 18.912], [3.664, 6.236, 14.687], [1.223, 8.412, 20.002], [1.844, 9.611, 16.286], [1.725, 1.197, 12.299], [7.006, 3.77, 16.461], [-0.2, 6.333, 15.334], [10.305, 7.829, 12.588], [8.407, 7.094, 17.088], [8.258, 1.606, 16.813], [1.616, 1.762, 16.775], [5.284, 0.613, 14.526], [7.701, 9.374, 16.456]]}, "run_times": ["melt and quench of 2 cells with the learned potential PET-MAD, 64 runs (159 atoms): 1,761 to 6,635 s each on 4 vCPUs (AMD EPYC, Intel Xeon).", "r²SCAN relaxation, 123 runs (159 atoms): 126 to 4,817 s each on 16 vCPUs (AMD EPYC, Intel Xeon).", "HSE06 single point, 4 runs (159 atoms): 655 to 1,001 s each on 16 vCPUs (Intel Xeon)."]}